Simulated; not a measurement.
{"formula": "Mg6AlSn", "space_group": "P4/mmm", "property": "plasma frequency and Fermi velocity", "method": {"name": "r²SCAN", "program": "The DFT code and BoltzTraP2 26.3.1", "known_error": "In our tests on 28 metals, its plasma frequencies missed the measured ones by 13% in the median and were mostly too high, most of all in the magnets Fe and FeSn, at 1.7 and 2.6 times the measured."}, "notes": ["BoltzTraP2 interpolated the bands from 752 irreducible k-points. The sums over the Fermi surface are at 300 K, without spin–orbit coupling. The plasma frequency is Drude's, unscreened. All electrons are taken to have one mean free path λ, which isn't calculated. Correlations that make electrons heavier are left out."], "caution": "The crystal's structure or ground state is in some doubt; see the notes after the results.", "values": {"plasma_frequency_eV": 6.93, "rms_fermi_velocity_1e5_m_per_s": 10.4, "resistivity_times_mean_free_path_1e-16_ohm_m2": 11.2, "lowest_plasma_frequency_eV": 6.8, "highest_plasma_frequency_eV": 6.99, "resistivity_times_mean_free_path_along_best_axis_1e-16_ohm_m2": 11.0, "resistivity_times_mean_free_path_along_worst_axis_1e-16_ohm_m2": 11.5}, "structure": {"cell": {"a": 4.409, "c": 8.838}, "sites": [["Mg", "1a", 0, 0, 0], ["Mg", "1b", 0, 0, 0.5], ["Mg", "4i", 0, 0.5, 0.2417], ["Al", "1c", 0.5, 0.5, 0], ["Sn", "1d", 0.5, 0.5, 0.5]], "relaxed_in": "r²SCAN", "starting_structure": "a calculated one from the Alexandria database"}, "ground_state": {"method": "r²SCAN", "program": "dft", "energy_above_hull_meV_per_atom": 37, "magnetic_order": "none"}, "notes_on_the_results": {"notes": ["The plasma frequency is 6.99 eV in the ab plane and 6.80 along c, with a root mean square of 6.93. On their own k-mesh, these sums have 0.36 states per eV and atom at the Fermi level.", "The resistivity times λ is 11.0 × 10⁻¹⁶ Ω m² in the ab plane and 11.5 along c, with a harmonic mean of 11.2.", "The remaining notes are on the crystal's structure and ground state.", "Learned potentials relaxed some other structures of this formula and put them higher, and DFT didn't calculate them, so one may still be lower."]}, "run_times": {"this_property": ["r²SCAN single point with band energies, 2 runs (8 atoms, 294 k-points): 11 s (bands at 126 k-points) and 14 s (bands at 56 k-points) on 4 vCPUs (AMD EPYC).", "r²SCAN single point with band energies, 5 runs (8 atoms, 294 k-points): from 6 s (bands at 320 k-points) to 12 s (bands at 752 k-points) on 16 vCPUs (AMD EPYC), summing to 46 s.", "BoltzTraP2, band interpolation and Boltzmann transport, 4 runs (8 atoms, 7 bands): from 19 s (126 irreducible k-points) to 26 s (288 irreducible k-points) on 4 vCPUs (AMD EPYC), summing to 86 s.", "Together these used 20 vCPU-minutes."]}}